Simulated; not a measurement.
{"material": "ErZn₁₂ on Ge(111)", "family": "metallic compounds on silicon and germanium", "design": {"semiconductor": "Ge", "face": "(111)", "contact": "ErZn12"}, "name": "ErZn₁₂ on Ge(111)", "semiconductor": "Ge", "semiconductor_face": "(111)", "contact": "ErZn12", "contact_structure": "relaxed from COD 1524775", "contact_space_group": "I4/mmm", "spin": "none, so any magnetic order is left out", "terminating_element": null, "segregated_element": null, "method": "Periodic cells of alternating semiconductor and contact, each with two interfaces and its own orientation of the contact, which takes the strain. The learned potential PET-MAD chose each cell's endings and arrangement. Our DFT code then relaxed all but the semiconductor's middle in r²SCAN (PAW, 480 eV). A barrier joins r²SCAN's Fermi level to the bulk's HSE06 band edges through the electrostatic potential in that middle, with spin–orbit coupling in the valence edge. It and the interface energy are means of the cell's two interfaces. The interface energy is against the bulk semiconductor and the strained contact, whose strain energy is the learned potential's, at the chemical potentials given, which are in the middle of any range that is left free, and against the pure element for any added atoms. That with no reservoir has each cell at the potentials that favour it least, of those that the two crystals allow. A relaxation has settled once its forces are under 0.12 eV/Å and the next step promises under 0.03 eV, or once they are under 0.35 eV/Å and two steps have gained under 0.03 eV.", "check_against_measurements": {"summary": "This method failed its comparison with measurements on such contacts. Against published barriers of 12 compound contacts on Si and Ge, half of them sputtered nitrides and most with one reading, it was 0.30 eV off (root mean square). The difference between two contacts was 0.36 eV off, which is worse than the 0.26 eV of predicting none, and had the right sign in only 7 of 18 pairs that differ by 0.2 eV or more. Three of the nitrides, including the worst miss, had an amorphous layer at the interface, which the calculation lacks, but it fails without them too. SiGe and interface energies are unchecked. So these values are this method's, and aren't known to be a real contact's.", "properties": {}}, "known_limit": "In the comparison with measurements, six of the seven contacts on Ge whose electron barriers were calculated under 0.35 eV measure 0.49 to 0.60 eV. So a low calculated electron barrier on Ge, or a high one for holes, is probably not a real contact's. Where our DFT code holds a lanthanide's 4f shell in the core, it uses pslibrary's PAW files with an added f projector. That projector was set by agreement with VASP, so a repeat in VASP isn't wholly independent.", "notes": ["with one cell, the barrier is that of the arrangement found, and another search could give a different one", "the 4f electrons of Er are held in the core, as for a trivalent atom", "every interface is clean and at 0 K; the search lets the outer 3 to 4 Å of each crystal mix, which for a reactive metal can take up most or all of the contact, as that may be only 11 Å thick", "the search is short and can miss the lowest arrangement, and the barriers have no image lowering or band bending", "the k-mesh is shifted to leave out the zone's centre, so states at a band's very edge aren't sampled; a negative barrier means that the Fermi level lies in the band, and its size is rough", "VASP supplied the band edges' small steps from the k-mesh to the true extrema, and the spin–orbit shift", "the learned potential was given Y in place of Er"], "electron_barrier_eV": 0.52, "hole_barrier_eV": 0.13, "hse06_band_gap_eV": 0.65, "interface_energy_J_per_m2": 0.77, "interface_energy_with_no_reservoir_J_per_m2": 0.95, "values_are": "means over the cells", "cells_without_a_result": 0, "barrier_standard_error_eV": 0.14, "barrier_standard_error_is": "from the 0.14 eV by which such a contact's cells usually scatter", "chemical_potentials_against_the_elements_eV": {"Ge": 0.0, "Er": -1.35, "Zn": -0.11}, "cells": [{"contact_face": "(100)", "contact_strains_percent": [5.5, 3.6], "area_angstrom2": 97.6, "formula": "Er9Ge112Zn88", "electron_barrier_eV": 0.52, "hole_barrier_eV": 0.13, "interface_energy_J_per_m2": 0.77, "rough_electron_barriers_at_the_semiconductors_upper_and_lower_faces_from_the_field_in_its_middle_eV": [0.46, 0.58], "k_mesh": [4, 4, 1], "largest_force_eV_per_angstrom": 0.096, "relaxation_settled": true, "thickest_mixed_layer_angstrom": 0.0, "contact_atoms": 97, "contact_atoms_over_3.6_angstrom_from_the_semiconductors": 74, "structure_from_the_learned_potential": {"lattice_angstrom": [[-2.007, 10.427, 0.0], [-8.027, -6.951, 0.0], [-3.746, 2.623, 42.477]], "species": ["Er", "Er", "Zn", "Zn", "Zn", "Zn", "Zn", "Zn", "Zn", "Zn", "Zn", "Zn", "Zn", "Zn", "Zn", "Zn", "Zn", "Zn", "Zn", "Zn", "Zn", "Zn", "Zn", "Zn", "Zn", "Zn", "Er", "Ge", "Ge", "Ge", "Ge", "Ge", "Ge", "Ge", "Ge", "Ge", "Ge", "Ge", "Ge", "Ge", "Ge", "Ge", "Ge", "Ge", "Ge", "Ge", "Ge", "Ge", "Ge", "Ge", "Ge", "Ge", "Ge", "Ge", "Ge", "Ge", "Ge", "Ge", "Ge", "Ge", "Ge", "Ge", "Ge", "Ge", "Ge", "Ge", "Ge", "Ge", "Ge", "Ge", "Ge", "Ge", "Ge", "Ge", "Ge", "Ge", "Ge", "Ge", "Ge", "Ge", "Ge", "Ge", "Ge", "Ge", "Ge", "Ge", "Ge", "Ge", "Ge", "Ge", "Ge", "Ge", "Ge", "Ge", "Ge", "Ge", "Ge", "Ge", "Ge", "Ge", "Ge", "Ge", "Ge", "Ge", "Ge", "Ge", "Ge", "Ge", "Ge", "Ge", "Ge", "Ge", "Ge", "Ge", "Ge", "Ge", "Ge", "Ge", "Ge", "Ge", "Ge", "Ge", "Ge", "Ge", "Ge", "Ge", "Ge", "Ge", "Ge", "Ge", "Ge", "Ge", "Ge", "Ge", "Ge", "Ge", "Ge", "Ge", "Ge", "Er", "Er", "Zn", "Zn", "Zn", "Zn", "Zn", "Zn", "Zn", "Zn", "Zn", "Zn", "Zn", "Zn", "Zn", "Zn", "Zn", "Zn", "Zn", "Zn", "Zn", "Zn", "Zn", "Zn", "Zn", "Zn", "Er", "Er", "Zn", "Zn", "Zn", "Zn", "Zn", "Zn", "Zn", "Zn", "Zn", "Zn", "Zn", "Zn", "Zn", "Zn", "Zn", "Zn", "Zn", "Zn", "Zn", "Zn", "Zn", "Zn", "Er", "Er", "Zn", "Zn", "Zn", "Zn", "Zn", "Zn", "Zn", "Zn", "Zn", "Zn", "Zn", "Zn", "Zn", "Zn", "Zn", "Zn", "Zn", "Zn"], "cartesian_positions_angstrom": [[-0.686, 1.254, -16.862], [-1.668, 6.517, -16.843], [-1.965, -1.655, -16.836], [-8.036, 2.388, -16.755], [-7.474, -2.679, -16.784], [-3.805, 0.303, -16.764], [-5.58, -4.359, -16.829], [-6.445, -0.168, -16.765], [-4.848, 6.278, -16.721], [-3.447, 3.498, -16.559], [-6.069, 4.205, -16.15], [-5.477, 1.976, -15.582], [-4.616, -2.115, -15.523], [-2.034, 9.115, -15.115], [-1.347, 3.898, -15.11], [-8.2, 3.958, -14.689], [-4.006, 7.444, -14.6], [-3.082, 1.892, -14.515], [-2.538, -0.537, -14.516], [-7.724, 1.186, -14.467], [-6.986, -3.976, -14.505], [-7.308, -1.397, -14.463], [-6.465, 6.052, -14.408], [-5.142, -0.01, -14.186], [-1.676, 6.446, -14.037], [-0.657, 1.156, -13.991], [-3.963, 4.617, -13.671], [-8.008, 2.308, -12.165], [-2.004, -1.202, -12.104], [-3.913, 2.213, -12.035], [-6.117, -1.137, -12.046], [-7.999, -4.593, -11.946], [-6.057, 5.803, -11.96], [-1.978, 5.823, -11.713], [-6.002, 3.414, -11.187], [-10.008, 3.44, -11.178], [-4.01, -0.078, -11.129], [-6.006, -3.439, -11.09], [-1.98, 3.449, -11.015], [-4.045, 6.965, -11.034], [-7.995, 0.084, -11.002], [-5.999, 3.467, -8.683], [-10.024, 3.453, -8.676], [-4.009, -0.005, -8.642], [-6.016, -3.476, -8.616], [-2.006, 3.468, -8.566], [-4.032, 6.961, -8.578], [-8.004, 0.023, -8.562], [-8.019, 4.615, -7.818], [-1.99, 1.136, -7.796], [-4.021, 4.635, -7.788], [-5.993, 1.173, -7.782], [-8.019, -2.311, -7.781], [-2.008, 8.112, -7.782], [-4.025, -2.305, -7.776], [-8.027, -2.317, -5.325], [-2.007, 8.11, -5.325], [-6.02, 1.158, -5.325], [-8.027, 4.634, -5.325], [-2.007, 1.158, -5.325], [-4.013, 4.634, -5.325], [-4.013, -2.317, -5.325], [-6.02, -1.158, -4.506], [-8.027, 2.317, -4.506], [-4.013, 2.317, -4.506], [-6.02, 5.793, -4.506], [-8.027, -4.634, -4.506], [-2.007, 5.793, -4.506], [-2.007, -1.158, -4.506], [-6.02, -1.158, -2.048], [-8.027, 2.317, -2.048], [-4.013, 2.317, -2.048], [-6.02, 5.793, -2.048], [-8.027, -4.634, -2.048], [-2.007, 5.793, -2.048], [-2.007, -1.158, -2.048], [-4.013, 0.0, -1.229], [-6.02, 3.476, -1.229], [-2.007, 3.476, -1.229], [-4.013, 6.951, -1.229], [-6.02, -3.476, -1.229], [-8.027, 0.0, -1.229], [-2.007, 10.427, -1.229], [-4.013, 0.0, 1.229], [-6.02, 3.476, 1.229], [-2.007, 3.476, 1.229], [-4.013, 6.951, 1.229], [-6.02, -3.476, 1.229], [-8.027, 0.0, 1.229], [0.0, 0.0, 1.229], [-2.007, 1.158, 2.048], [-4.013, 4.634, 2.048], [-8.027, -2.317, 2.048], [-2.007, 8.11, 2.048], [-4.013, -2.317, 2.048], [-6.02, 1.158, 2.048], [-8.027, 4.634, 2.048], [-2.007, 1.158, 4.506], [-4.013, 4.634, 4.506], [-8.027, -2.317, 4.506], [-2.007, 8.11, 4.506], [-4.013, -2.317, 4.506], [-6.02, 1.158, 4.506], [-8.027, 4.634, 4.506], [-8.027, -4.634, 5.325], [-2.007, 5.793, 5.325], [-6.02, -1.158, 5.325], [-8.027, 2.317, 5.325], [-2.007, -1.158, 5.325], [-4.013, 2.317, 5.325], [-6.02, 5.793, 5.325], [-6.032, 5.79, 7.769], [-3.998, 2.327, 7.768], [-8.052, 2.315, 7.773], [-8.021, -4.647, 7.79], [-2.02, -1.132, 7.8], [-1.991, 5.781, 7.8], [-6.029, -1.142, 7.812], [-4.021, 6.952, 8.542], [-6.03, 3.454, 8.533], [-6.025, -3.479, 8.618], [-4.03, 0.039, 8.644], [-1.987, 3.453, 8.632], [-8.038, 0.033, 8.663], [-10.03, 3.476, 8.663], [-4.152, 6.87, 10.964], [-5.924, 3.372, 10.959], [-6.011, -3.448, 11.088], [-4.09, 0.002, 11.124], [-2.014, 3.444, 11.1], [-8.098, 0.107, 11.157], [-2.063, 10.376, 11.158], [-8.06, -2.199, 11.918], [-4.027, 4.6, 11.875], [-7.79, 4.558, 11.959], [-4.013, -2.316, 11.962], [-2.292, 7.979, 12.017], [-2.117, 1.094, 12.149], [-6.043, 1.192, 12.18], [-7.844, -4.64, 13.347], [-8.59, 2.223, 13.863], [-3.631, -1.472, 14.202], [-4.296, 4.316, 14.221], [-7.971, -1.835, 14.405], [-3.302, 8.106, 14.606], [-5.884, -0.273, 14.792], [-6.932, 4.671, 14.713], [-2.367, 5.842, 14.894], [-1.479, 0.15, 14.705], [-5.784, 2.312, 14.703], [-5.581, -2.85, 15.002], [-2.073, 3.385, 15.213], [-3.652, 1.267, 15.364], [-5.16, 6.486, 15.36], [-8.293, 0.133, 15.955], [-7.281, -6.114, 15.947], [-7.699, -3.67, 16.232], [-2.004, 8.982, 16.819], [-7.503, 2.731, 16.853], [-1.71, 1.572, 16.966], [-5.088, -4.386, 17.005], [-5.655, 0.914, 17.087], [-3.257, 6.771, 17.144], [-6.634, -1.554, 17.229], [-1.326, 4.967, 17.285], [-3.392, -1.317, 17.092], [-4.466, 3.88, 17.124], [-7.399, -5.069, 18.384], [-8.401, 0.358, 18.473], [-5.037, 6.484, 19.004], [-3.84, 1.286, 18.96], [-2.908, 8.23, 19.191], [-1.841, 3.028, 19.144], [-5.83, -0.419, 19.394], [-6.937, 4.694, 19.15], [-5.521, -3.087, 19.187], [-6.426, 2.132, 19.21], [-1.404, 0.376, 19.178], [-2.561, 5.624, 19.444], [-7.955, -2.151, 19.65], [-8.923, 2.961, 19.55], [-3.403, -1.4, 20.123], [-4.386, 3.735, 20.14], [-5.154, 1.175, 21.38], [-6.3, 6.216, 21.402], [-5.985, -1.949, 21.437], [-6.935, 3.468, 21.372], [-2.56, 1.555, 21.376], [-3.762, 6.936, 21.386], [-7.429, -4.836, 21.371], [-8.44, 0.43, 21.409], [-2.914, 9.613, 21.348], [-1.805, 4.234, 21.435], [-3.445, -1.444, 22.632], [-4.418, 3.924, 22.631], [-8.928, 2.976, 23.12], [-7.942, -2.137, 23.265], [-6.918, 4.728, 23.651], [-5.891, -0.42, 23.466], [-1.831, 3.062, 23.697], [-2.935, 8.227, 23.508], [-1.443, 0.355, 23.514], [-2.503, 5.666, 23.426], [-5.525, -3.104, 23.676], [-6.384, 2.161, 23.487], [-3.85, 1.328, 23.766], [-5.016, 6.499, 23.834], [-7.396, -5.144, 24.328], [-8.428, 0.534, 24.378]]}, "structure_relaxed_in_r2scan": {"lattice_angstrom": [[-2.007, 10.427, 0.0], [-8.027, -6.951, 0.0], [-3.71, 2.619, 42.459]], "species": ["Er", "Er", "Zn", "Zn", "Zn", "Zn", "Zn", "Zn", "Zn", "Zn", "Zn", "Zn", "Zn", "Zn", "Zn", "Zn", "Zn", "Zn", "Zn", "Zn", "Zn", "Zn", "Zn", "Zn", "Zn", "Zn", "Er", "Ge", "Ge", "Ge", "Ge", "Ge", "Ge", "Ge", "Ge", "Ge", "Ge", "Ge", "Ge", "Ge", "Ge", "Ge", "Ge", "Ge", "Ge", "Ge", "Ge", "Ge", "Ge", "Ge", "Ge", "Ge", "Ge", "Ge", "Ge", "Ge", "Ge", "Ge", "Ge", "Ge", "Ge", "Ge", "Ge", "Ge", "Ge", "Ge", "Ge", "Ge", "Ge", "Ge", "Ge", "Ge", "Ge", "Ge", "Ge", "Ge", "Ge", "Ge", "Ge", "Ge", "Ge", "Ge", "Ge", "Ge", "Ge", "Ge", "Ge", "Ge", "Ge", "Ge", "Ge", "Ge", "Ge", "Ge", "Ge", "Ge", "Ge", "Ge", "Ge", "Ge", "Ge", "Ge", "Ge", "Ge", "Ge", "Ge", "Ge", "Ge", "Ge", "Ge", "Ge", "Ge", "Ge", "Ge", "Ge", "Ge", "Ge", "Ge", "Ge", "Ge", "Ge", "Ge", "Ge", "Ge", "Ge", "Ge", "Ge", "Ge", "Ge", "Ge", "Ge", "Ge", "Ge", "Ge", "Ge", "Ge", "Ge", "Ge", "Ge", "Er", "Er", "Zn", "Zn", "Zn", "Zn", "Zn", "Zn", "Zn", "Zn", "Zn", "Zn", "Zn", "Zn", "Zn", "Zn", "Zn", "Zn", "Zn", "Zn", "Zn", "Zn", "Zn", "Zn", "Zn", "Zn", "Er", "Er", "Zn", "Zn", "Zn", "Zn", "Zn", "Zn", "Zn", "Zn", "Zn", "Zn", "Zn", "Zn", "Zn", "Zn", "Zn", "Zn", "Zn", "Zn", "Zn", "Zn", "Zn", "Zn", "Er", "Er", "Zn", "Zn", "Zn", "Zn", "Zn", "Zn", "Zn", "Zn", "Zn", "Zn", "Zn", "Zn", "Zn", "Zn", "Zn", "Zn", "Zn", "Zn"], "cartesian_positions_angstrom": [[-0.737, 1.258, -16.872], [-1.662, 6.537, -16.869], [-2.027, -1.649, -16.818], [-8.004, 2.385, -16.73], [-7.472, -2.67, -16.762], [-3.83, 0.366, -16.748], [-5.623, -4.426, -16.797], [-6.448, -0.175, -16.729], [-4.904, 6.307, -16.746], [-3.454, 3.468, -16.531], [-6.03, 4.218, -16.122], [-5.501, 2.001, -15.521], [-4.623, -2.14, -15.503], [-2.049, 9.129, -15.159], [-1.371, 3.906, -15.101], [-8.282, 4.045, -14.817], [-4.004, 7.396, -14.631], [-3.114, 1.902, -14.479], [-2.511, -0.536, -14.482], [-7.763, 1.199, -14.433], [-6.98, -3.932, -14.488], [-7.333, -1.387, -14.473], [-6.438, 6.04, -14.378], [-5.142, -0.033, -14.224], [-1.707, 6.393, -14.072], [-0.683, 1.248, -14.028], [-3.954, 4.618, -13.573], [-8.006, 2.284, -12.126], [-2.001, -1.191, -12.07], [-3.892, 2.216, -12.007], [-6.106, -1.134, -12.048], [-7.995, -4.62, -11.919], [-6.047, 5.789, -11.928], [-1.976, 5.814, -11.722], [-5.994, 3.404, -11.175], [-9.997, 3.429, -11.137], [-4.008, -0.076, -11.106], [-6.008, -3.442, -11.092], [-1.963, 3.447, -11.0], [-4.032, 6.966, -11.031], [-7.996, 0.064, -10.992], [-5.996, 3.466, -8.671], [-10.018, 3.453, -8.65], [-4.011, 0.003, -8.621], [-6.009, -3.471, -8.615], [-2.003, 3.475, -8.559], [-4.031, 6.962, -8.573], [-8.009, 0.015, -8.553], [-8.011, 4.62, -7.819], [-1.986, 1.14, -7.795], [-4.018, 4.634, -7.788], [-5.998, 1.172, -7.78], [-8.011, -2.318, -7.781], [-2.006, 8.109, -7.777], [-4.02, -2.305, -7.774], [-8.027, -2.317, -5.325], [-2.007, 8.11, -5.325], [-6.02, 1.158, -5.325], [-8.027, 4.634, -5.325], [-2.007, 1.158, -5.325], [-4.013, 4.634, -5.325], [-4.013, -2.317, -5.325], [-6.02, -1.158, -4.506], [-8.027, 2.317, -4.506], [-4.013, 2.317, -4.506], [-6.02, 5.793, -4.506], [-8.027, -4.634, -4.506], [-2.007, 5.793, -4.506], [-2.007, -1.158, -4.506], [-6.02, -1.158, -2.048], [-8.027, 2.317, -2.048], [-4.013, 2.317, -2.048], [-6.02, 5.793, -2.048], [-8.027, -4.634, -2.048], [-2.007, 5.793, -2.048], [-2.007, -1.158, -2.048], [-4.013, 0.0, -1.229], [-6.02, 3.476, -1.229], [-2.007, 3.476, -1.229], [-4.013, 6.951, -1.229], [-6.02, -3.476, -1.229], [-8.027, 0.0, -1.229], [-2.007, 10.427, -1.229], [-4.013, 0.0, 1.229], [-6.02, 3.476, 1.229], [-2.007, 3.476, 1.229], [-4.013, 6.951, 1.229], [-6.02, -3.476, 1.229], [-8.027, 0.0, 1.229], [0.0, 0.0, 1.229], [-2.007, 1.158, 2.048], [-4.013, 4.634, 2.048], [-8.027, -2.317, 2.048], [-2.007, 8.11, 2.048], [-4.013, -2.317, 2.048], [-6.02, 1.158, 2.048], [-8.027, 4.634, 2.048], [-2.007, 1.158, 4.506], [-4.013, 4.634, 4.506], [-8.027, -2.317, 4.506], [-2.007, 8.11, 4.506], [-4.013, -2.317, 4.506], [-6.02, 1.158, 4.506], [-8.027, 4.634, 4.506], [-8.027, -4.634, 5.325], [-2.007, 5.793, 5.325], [-6.02, -1.158, 5.325], [-8.027, 2.317, 5.325], [-2.007, -1.158, 5.325], [-4.013, 2.317, 5.325], [-6.02, 5.793, 5.325], [-6.028, 5.788, 7.775], [-4.001, 2.325, 7.768], [-8.045, 2.304, 7.771], [-8.02, -4.646, 7.79], [-2.022, -1.145, 7.806], [-1.994, 5.78, 7.805], [-6.028, -1.146, 7.817], [-4.015, 6.943, 8.561], [-6.032, 3.448, 8.532], [-6.02, -3.484, 8.615], [-4.029, 0.039, 8.641], [-1.986, 3.447, 8.627], [-8.034, 0.023, 8.66], [-10.022, 3.466, 8.635], [-4.143, 6.877, 10.985], [-5.928, 3.38, 10.96], [-6.006, -3.432, 11.077], [-4.082, 0.002, 11.125], [-2.01, 3.442, 11.093], [-8.09, 0.11, 11.165], [-2.032, 10.395, 11.121], [-8.057, -2.212, 11.905], [-4.02, 4.592, 11.882], [-7.804, 4.586, 11.936], [-4.011, -2.309, 11.974], [-2.263, 8.012, 12.009], [-2.07, 1.081, 12.117], [-6.039, 1.199, 12.196], [-7.846, -4.627, 13.312], [-8.574, 2.297, 13.811], [-3.6, -1.49, 14.23], [-4.318, 4.291, 14.224], [-7.975, -1.871, 14.401], [-3.238, 8.107, 14.575], [-5.859, -0.33, 14.807], [-6.94, 4.691, 14.68], [-2.402, 5.799, 14.921], [-1.498, 0.165, 14.652], [-5.811, 2.304, 14.712], [-5.559, -2.896, 14.986], [-2.085, 3.338, 15.186], [-3.682, 1.233, 15.387], [-5.14, 6.493, 15.366], [-8.298, 0.174, 15.9], [-7.284, -6.102, 15.863], [-7.713, -3.697, 16.204], [-2.021, 9.029, 16.777], [-7.509, 2.784, 16.812], [-1.709, 1.559, 16.962], [-5.107, -4.444, 16.997], [-5.688, 0.911, 17.06], [-3.25, 6.796, 17.119], [-6.651, -1.574, 17.203], [-1.325, 4.945, 17.241], [-3.394, -1.317, 17.104], [-4.469, 3.891, 17.12], [-7.407, -5.057, 18.379], [-8.437, 0.385, 18.447], [-5.025, 6.462, 18.976], [-3.851, 1.319, 18.953], [-2.915, 8.252, 19.157], [-1.843, 3.033, 19.139], [-5.845, -0.42, 19.357], [-6.954, 4.711, 19.163], [-5.508, -3.09, 19.218], [-6.442, 2.146, 19.175], [-1.413, 0.407, 19.217], [-2.518, 5.64, 19.411], [-7.961, -2.147, 19.619], [-8.922, 2.97, 19.601], [-3.411, -1.415, 20.086], [-4.391, 3.804, 20.093], [-5.173, 1.148, 21.359], [-6.317, 6.232, 21.416], [-6.001, -1.909, 21.44], [-6.906, 3.47, 21.371], [-2.567, 1.605, 21.376], [-3.737, 6.912, 21.388], [-7.437, -4.828, 21.359], [-8.432, 0.419, 21.408], [-2.922, 9.575, 21.344], [-1.795, 4.254, 21.438], [-3.433, -1.459, 22.634], [-4.397, 3.885, 22.631], [-8.922, 2.966, 23.098], [-7.945, -2.127, 23.272], [-6.919, 4.736, 23.637], [-5.863, -0.415, 23.469], [-1.834, 3.05, 23.692], [-2.938, 8.23, 23.513], [-1.44, 0.37, 23.497], [-2.504, 5.661, 23.451], [-5.53, -3.116, 23.674], [-6.38, 2.157, 23.48], [-3.85, 1.337, 23.776], [-5.014, 6.493, 23.874], [-7.388, -5.152, 24.323], [-8.425, 0.519, 24.374]]}}], "notes_on_the_results": {"notes": ["the search could add or remove atoms at the chemical potentials given, as if from a reservoir, and the interface energy includes what that gained; had the two crystals been their only source, with pure elements left over, the same cells would give 0.95 J/m², or less if those elements reacted in turn"]}, "run_times": ["structure search with the learned potential PET-MAD (209 atoms): 866 s on 16 vCPUs (AMD EPYC).", "r²SCAN relaxation in our DFT code (209 atoms): 268 s on 60 vCPUs (AMD EPYC).", "r²SCAN single point in our DFT code (209 atoms): 2,726 s on 60 vCPUs (Intel Xeon)."]}